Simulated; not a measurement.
{"formula": "SnP2O7", "space_group": "P-1", "property": "lattice thermal conductivity", "of": {"temperature_K": 600}, "method": {"name": "the phonons' Boltzmann equation with three-phonon, four-phonon and isotope scattering, and wave-like tunnelling between branches, on forces from r²SCAN", "program": "The DFT code, phono3py 4.13 and FourPhonon 1.3, with our own scripts for the force constants", "known_error": "In our test of r²SCAN near 300 K on 7 crystals with such strongly damped phonons, it was typically a factor of 1.4 from the measured value, and mostly too low."}, "notes": ["The crystal is taken as perfectly ordered, and any mixing of its elements on one kind of site, as in a solid solution, would usually lower the conductivity, and greatly if their masses differ widely.", "The conductivity is a mean over directions, for the perfect lattice as it is at 0 K, whether or not that survives to this temperature.", "The force constants were fitted to the forces in 142 randomly displaced supercells, with Born charges found by perturbation theory with r²SCAN.", "The strongest bonds set the cubic forces' share, which says little of a loosely held atom.", "The carriers' medians are weighted by the heat that each mode carries, and that of the free path needn't be the product of the other two. These medians follow whichever modes still carry the heat, so more scattering can raise them.", "Branches are counted from the lowest at each wavevector.", "The phonons' mesh has 315 wavevectors, and a listed mode's share of the heat is that of all its equivalent wavevectors together. The modes nearest Γ also stand for the longer waves that the mesh misses, so their shares, and those of the lowest frequencies, depend on the mesh. The four-phonon rates are sampled at random, so the lifetime and share of a mode that is scattered mostly that way can be far off.", "Tunnelling between branches is in the conductivity, and is left out of the shares of the heat and of the medians.", "An element's sites are numbered in the order in which the structure lists them.", "Wavevectors q are in the reciprocal axes of the conventional cell.", "The values leave out spin–orbit coupling.", "The remaining notes are on the crystal's structure and ground state.", "The gap in r²SCAN is typically 20 to 30% too narrow, by our tests."], "caution": "Some of these results are doubtful; see the notes after them.", "structure": {"cell": {"a": 5.116, "b": 6.764, "c": 8.415, "alpha": 68.66, "beta": 88.81, "gamma": 88.8}, "sites": [["Sn", "2i", 0.2419, 0.2104, 0.2312], ["P", "2i", 0.2474, 0.1161, 0.6636], ["P", "2i", 0.2768, 0.4512, 0.8127], ["O", "2i", 0.0356, 0.9407, 0.2842], ["O", "2i", 0.0958, 0.6414, 0.7396], ["O", "2i", 0.1765, 0.2867, 0.9781], ["O", "2i", 0.2857, 0.344, 0.6733], ["O", "2i", 0.3099, 0.1494, 0.4804], ["O", "2i", 0.4372, 0.9623, 0.7866], ["O", "2i", 0.4439, 0.4843, 0.1746]], "relaxed_in": "r²SCAN", "starting_structure": "a calculated one from the Materials Project"}, "values": {"conductivity_W_per_m_K": 1.9, "conductivity_by_axis_W_per_m_K": {"a": 2.1, "b": 1.9, "c": 1.8}, "principal_conductivities_W_per_m_K": [1.8, 1.9, 2.2], "isotopically_pure_conductivity_W_per_m_K": 1.9, "conductivity_in_100_nm_grains_W_per_m_K": 1.8, "conductivity_by_axis_within_one_100_nm_grain_W_per_m_K": {"a": 1.9, "b": 1.8, "c": 1.6}, "frequency_below_which_heat_is_carried_in_100_nm_grains_cm-1": {"50%": 78, "90%": 414}, "percent_of_heat_by_the_lowest_three_branches_in_100_nm_grains": 55, "lattice_thermal_diffusivity_mm2_per_s": 0.75, "isochoric_heat_capacity_MJ_per_m3_K": 2.59, "heat_carriers": {"median_free_path_nm": 4.7, "median_speed_km_per_s": 3.1, "median_lifetime_ps": 1.5, "percent_of_heat_capacity_that_carries_half_the_heat": 1.2}, "frequency_below_which_heat_is_carried_cm-1": {"50%": 68, "90%": 368}, "percent_of_heat_by_frequency_cm-1": {"0 to 100": 64, "100 to 200": 18, "200 to 300": 7, "300 to 400": 3, "400 to 500": 2, "500 to 600": 2, "over 600": 5}, "percent_of_heat_by_branch": {"1": 12, "2": 30, "3": 17, "4": 4, "5": 3, "6": 3, "7 to 60": 29}, "modes_that_carry_the_most_heat": [{"branch": 2, "at": "q = (1/9, 0, 0)", "equivalent_wavevectors": 2, "frequency_cm-1": 30, "speed_km_per_s": 4.1, "lifetime_ps": 17, "percent_of_heat": 3.6}, {"branch": 2, "at": "q = (0, 0, 1/5)", "equivalent_wavevectors": 2, "frequency_cm-1": 28, "speed_km_per_s": 3.3, "lifetime_ps": 24, "percent_of_heat": 3.6}, {"branch": 3, "at": "q = (0, 1/7, 0)", "equivalent_wavevectors": 2, "frequency_cm-1": 36, "speed_km_per_s": 5.5, "lifetime_ps": 6.8, "percent_of_heat": 2.6}, {"branch": 3, "at": "q = (1/9, 0, 0)", "equivalent_wavevectors": 2, "frequency_cm-1": 37, "speed_km_per_s": 5.0, "lifetime_ps": 6.4, "percent_of_heat": 2.0}, {"branch": 2, "at": "q = (1/9, 0, 1/5)", "equivalent_wavevectors": 2, "frequency_cm-1": 41, "speed_km_per_s": 3.7, "lifetime_ps": 11, "percent_of_heat": 1.8}, {"branch": 1, "at": "q = (0, 1/7, 0)", "equivalent_wavevectors": 2, "frequency_cm-1": 24, "speed_km_per_s": 3.6, "lifetime_ps": 11, "percent_of_heat": 1.7}, {"branch": 3, "at": "q = (0, 1/7, 1/5)", "equivalent_wavevectors": 2, "frequency_cm-1": 45, "speed_km_per_s": 5.8, "lifetime_ps": 3.3, "percent_of_heat": 1.6}, {"branch": 2, "at": "q = (0, 1/7, 1/5)", "equivalent_wavevectors": 2, "frequency_cm-1": 31, "speed_km_per_s": 3.4, "lifetime_ps": 8.2, "percent_of_heat": 1.3}], "heat_capacity_weighted_anharmonic_linewidth_percent_of_frequency": 5.6, "that_linewidth_without_four_phonon_scattering_percent": 3.3, "cubic_forces_at_classical_thermal_displacements_percent_of_harmonic": 18, "four_phonon_percent_of_heat_carrying_phonons_scattering": 39, "tunnelling_percent_of_conductivity": 31}, "ground_state": {"method": "r²SCAN", "program": "dft", "energy_above_hull_meV_per_atom": 0, "magnetic_order": "none"}, "notes_on_the_results": {"notes": ["The direction of the lowest principal value lies 33° from c.", "The conductivity would be 73% higher without four-phonon scattering, and unchanged in the relaxation-time approximation.", "Our own correction for the longest sound waves, which phono3py's mesh samples poorly, gives 9% of the conductivity.", "The grains' walls are taken to scatter every phonon. The conductivity in grains includes 0.60 W/(m K) of tunnelling, which was calculated again with the walls' scattering added to the modes' widths. The values by axis within one grain include tunnelling.", "Tunnelling isn't calculated again for the mean values without four-phonon scattering and with one isotope of each element, but is held at 0.60 W/(m K).", "By the fitted force constants, the lowest optical mode at Γ is 76 cm⁻¹, with 50% of its kinetic energy on O (17% on O1), 39% on Sn and 11% on P; and the lowest mode of the waves that double the cell, at q = (1/2, 1/2, 0), is 38 cm⁻¹, with 54% of its kinetic energy on O (17% on O4), 36% on Sn and 10% on P. Under 40 cm⁻¹ the fit can be off by tens of cm⁻¹, and can hide a weak instability. A mode can be low because its atoms are heavy, so these shares needn't show which atom is held most loosely.", "At 600 K its phonons are strongly damped. Heat then also shifts their frequencies, which is left out, and can change the value by a third or more.", "A separate calculation of its harmonic spectrum, by frozen waves, found no imaginary mode at its own wavevectors."]}, "run_times": {"this_property": ["Drawing of randomly displaced supercells: 4 s on 4 vCPUs (AMD EPYC).", "r²SCAN single point, 114 runs: from 6 s (100 atoms, 4 k-points) to 21 s (100 atoms, 6 k-points) on 16 vCPUs (AMD EPYC), summing to 20 min.", "r²SCAN single point, 32 runs: from 13 s (60 atoms, 3 k-points) to 19 s (60 atoms, 4 k-points) on 4 vCPUs (AMD EPYC), summing to 9.0 min.", "r²SCAN DFPT permittivity and Born charges with their ground state (20 atoms, 45 k-points, further k-points of its own for the field's response): 14 s on 16 vCPUs (AMD EPYC).", "phono3py and FourPhonon, phonon Boltzmann transport with three-phonon scattering and randomly sampled four-phonon processes, after a fit of force constants to given forces (20 atoms, 315 three-phonon q-points): 18 min on 16 vCPUs (AMD EPYC).", "Together these used 11 vCPU-hours."]}}